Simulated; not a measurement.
{"formula": "LaY2TaO7", "space_group": "Cmcm", "property": "Seebeck coefficient against doping and temperature", "of": {"carriers": "electrons"}, "method": {"name": "Boltzmann equation at a constant relaxation time, on HSE06's bands with spin–orbit coupling, as our own script fitted them to its levels and r²SCAN's", "program": "The DFT code and BoltzTraP2 26.3.1", "known_error": "In our only tests with gaps over 1 eV in r²SCAN, on three oxides and TiCoSb, whose gaps reach 2.2 eV, it fell short of all 14 measured coefficients, typically by a third."}, "notes": ["BoltzTraP2 interpolated the bands from 140 k-points that symmetry leaves distinct, and misses further points near the edges by about 1 meV.", "Each mass is that of one parabolic band with as many electrons and the same conductivity or Seebeck coefficient.", "The values without an axis are for grains of all orientations side by side.", "While one sign of carrier conducts, the coefficient depends on how the relaxation time changes with energy, and not on its length. The second set of values has scattering in proportion to the density of states, which in doped crystals missed measurements by more, nearly always falling short, and sometimes had the wrong sign.", "The highest power factor is sought among the dopings of 10¹⁷ to 10²¹ per cm³ that give the coefficient the carriers' own sign, and leave the Fermi level within 0.5 eV of the gap.", "Doping only moves the Fermi level in the static crystal's bands, which is crude at 10²¹ per cm³. Phonon drag and polarons are left out, and whether the crystal can be so doped or so heated isn't calculated.", "The remaining notes are on the crystal's structure and ground state.", "In a wide-gap oxide of Ti, V, Nb, Ta, Mo or W, the gap in r²SCAN is typically 0 to 15% below the measured edge of absorption, by our tests."], "structure": {"cell": {"a": 7.535, "b": 10.581, "c": 7.6}, "sites": [["La", "4a", 0, 0, 0], ["Y", "8g", 0.2333, 0.266, 0.25], ["Ta", "4b", 0, 0.5, 0], ["O", "4c", 0, 0.1451, 0.25], ["O", "4c", 0, 0.4384, 0.25], ["O", "4c", 0, 0.8614, 0.25], ["O", "16h", 0.1919, 0.3741, 0.5317]], "relaxed_in": "r²SCAN", "starting_structure": "a guess, made by putting other elements into another crystal's structure, and relaxing or resizing it with learned potentials"}, "values": {"net_doping_per_cm3": [1e+18, 1e+19, 1e+20, 1e+21], "seebeck_coefficient_microvolt_per_K": {"300 K": [-603, -407, -225, -68], "600 K": [-697, -499, -303, -118], "900 K": [-738, -540, -342, -150]}, "seebeck_coefficient_with_scattering_by_density_of_states_microvolt_per_K": {"300 K": [-501, -306, -137, -52], "600 K": [-628, -431, -241, -83], "900 K": [-686, -488, -292, -110]}, "seebeck_coefficient_by_axis_microvolt_per_K": {"a": {"300 K": [-583, -387, -210, -58], "600 K": [-679, -481, -286, -98], "900 K": [-717, -519, -321, -126]}, "b": {"300 K": [-583, -387, -206, -47], "600 K": [-670, -472, -275, -86], "900 K": [-708, -509, -311, -116]}, "c": {"300 K": [-612, -416, -232, -74], "600 K": [-706, -508, -312, -127], "900 K": [-747, -549, -351, -158]}}, "conductivity_over_relaxation_time_1e18_per_ohm_m_s": {"300 K": [0.018, 0.18, 1.7, 14], "600 K": [0.015, 0.15, 1.4, 12], "900 K": [0.012, 0.12, 1.2, 11]}, "conductivity_over_relaxation_time_by_axis_1e18_per_ohm_m_s": {"a": {"300 K": [0.0057, 0.056, 0.51, 3.7], "600 K": [0.004, 0.04, 0.39, 3.0], "900 K": [0.0031, 0.031, 0.3, 2.4]}, "b": {"300 K": [0.011, 0.11, 1.0, 6.8], "600 K": [0.0078, 0.078, 0.75, 5.4], "900 K": [0.0057, 0.057, 0.55, 4.2]}, "c": {"300 K": [0.036, 0.36, 3.5, 31], "600 K": [0.032, 0.32, 3.1, 28], "900 K": [0.028, 0.28, 2.8, 25]}}, "fermi_level_above_the_conduction_band_bottom_eV": {"300 K": [-0.11, -0.05, 0.02, 0.13], "600 K": [-0.29, -0.17, -0.04, 0.12], "900 K": [-0.49, -0.31, -0.13, 0.08]}, "conductivity_mass_in_electron_masses": {"300 K": [1.6, 1.6, 1.7, 2.0], "600 K": [1.9, 1.9, 2.0, 2.3], "900 K": [2.3, 2.3, 2.3, 2.7]}, "seebeck_mass_in_electron_masses": {"300 K": [2.3, 2.4, 2.6, 2.3], "600 K": [2.4, 2.4, 2.4, 2.2], "900 K": [2.2, 2.2, 2.2, 2.0]}, "highest_power_factor_over_relaxation_time_1e10_W_per_m_K2_s": {"300 K": 11, "600 K": 20, "900 K": 25}, "doping_at_that_power_factor_per_cm3": {"300 K": 3e+20, "600 K": 5e+20, "900 K": 7e+20}, "seebeck_coefficient_at_that_power_factor_microvolt_per_K": {"300 K": -145, "600 K": -172, "900 K": -181}, "gap_of_these_bands_eV": 5.23}, "ground_state": {"method": "r²SCAN", "program": "dft", "energy_above_hull_meV_per_atom": 0, "magnetic_order": "none"}, "notes_on_the_results": {"notes": ["The bands are r²SCAN's, corrected by a fit to HSE06's own levels at 38 k-points. Near the edges the fit misses a point that is left out of it by about 4 meV, on average.", "The bands have a gap of 5.23 eV, against a gap of 4.13 eV in r²SCAN with spin–orbit coupling. HSE06 places f bands only roughly, so these results would be unreliable if the narrow f bands of La lay near a band edge, which this calculation doesn't tell.", "Within 0.3 eV of their bottom, the conduction bands have minima at Γ (one valley) and at Γ (one valley, 0.20 eV higher)."]}, "run_times": {"this_property": ["r²SCAN+SOC single point with band energies, 6 runs (22 atoms, 36 k-points): from 16 s (bands at 9 k-points) to 44 s (bands at 64 k-points) on 16 vCPUs (AMD EPYC), summing to 2.7 min.", "Gaussian-process model of a hybrid's correction to the bands, 3 runs: 1 to 2 s each on 4 vCPUs (AMD EPYC), summing to 5 s.", "HSE06+SOC single point with band energies, 5 runs (22 atoms, 3×3×3 k-mesh, bands at 6 k-points, light settings): 68 to 85 s each on 32 vCPUs (AMD EPYC), summing to 6.5 min.", "BoltzTraP2, band interpolation and Boltzmann transport (22 atoms, 21 bands, 140 irreducible k-points): 6 s on 4 vCPUs (AMD EPYC).", "BoltzTraP2, band interpolation and search for valleys (22 atoms, 21 bands, 140 irreducible k-points): 3 s on 4 vCPUs (AMD EPYC).", "Together these used 4.2 vCPU-hours."]}}